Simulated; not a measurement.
{"formula": "Cs2MgFe(CN)6", "space_group": "Fm-3m", "property": "large polarons", "method": {"name": "r²SCAN, by Fröhlich's model and Feynman's solution of it, from the band masses, the Born charges and the vibrations at Γ", "program": "dft", "known_error": "In our tests on six simple semiconductors and halides, the electrons' coupling lay within 20% of the value that follows from measurements in five (listed by Devreese, arXiv:cond-mat/0004497) and was half of it in CuCl (whose measured phonon we took from memory), and holes, edges of d or f bands and compounds of Pb, Bi or Po weren't tested."}, "notes": ["Masses are in electron masses, at the polar phonons' energy from each band edge, and α is the Fröhlich coupling. The model leaves out short-range forces, which can trap a carrier whatever its α.", "The remaining notes are on the crystal's structure and ground state.", "The gap in r²SCAN is typically 20 to 30% too narrow, by our tests."], "caution": "Some of these results are doubtful; see the notes after them.", "values": {"electron_frohlich_coupling": 9.99, "electron_polaron_binding_meV": null, "electron_polaron_mass_m_e": null, "hole_frohlich_coupling": 13.6, "hole_polaron_binding_meV": null, "hole_polaron_mass_m_e": null, "mean_longitudinal_polar_phonon_meV": 19}, "structure": {"cell": {"a": 10.385}, "sites": [["Cs", "8c", 0.25, 0.25, 0.25], ["Mg", "4a", 0, 0, 0], ["Fe", "4b", 0.5, 0.5, 0.5], ["C", "24e", 0.3192, 0, 0], ["N", "24e", 0.2068, 0, 0]], "relaxed_in": "r²SCAN", "starting_structure": "a calculated one from the Materials Project"}, "ground_state": {"method": "r²SCAN", "program": "dft", "energy_above_hull_meV_per_atom": 0, "magnetic_order": "none"}, "notes_on_the_results": {"notes": ["ε∞ is 2.85 and ε₀ is 8.31, and 1/ε∞ − 1/ε₀, as a mean over directions, is 0.230. The longitudinal polar modes that screen most lie between 9 and 63 meV. One mean stands for them only roughly.", "Electrons, at Γ: the conductivity mass is 2.0, and α uses ⟨√m⟩² = 2.1, over 5 bands. Summed over the polar modes, α is 9.99, and with a mean phonon of 19 meV the length √(ħ/2mω) is 9.9 Å. The polaron is bound by 251 meV, and its mass is 240. The bands' mixing, which is left out, would make the polaron heavier. By direction and band, the masses run from about 1.1 to 4.0 or more, so one mass stands for them only roughly. The polaron's binding and mass count as no value, since so strongly coupled a carrier may well trap itself and hop, which a large polaron's model doesn't describe.", "Holes, at X: the conductivity mass is 2.7, and α uses ⟨√m⟩² = 3.9, over 2 bands. Summed over the polar modes, α is 13.65, and with a mean phonon of 19 meV the length √(ħ/2mω) is 7.3 Å. The polaron is bound by 422 meV, and its mass is 3900. With the band's anisotropy, the coupling is taken to add to the polaron's mass as α = 17.03 would in a round band. The bands' mixing, which is left out, would make the polaron heavier. By direction and band, the masses run from about 1.6 to 180 or more, so one mass stands for them only roughly. The polaron's binding and mass count as no value, since so strongly coupled a carrier may well trap itself and hop, which a large polaron's model doesn't describe."]}, "run_times": {"this_property": ["r²SCAN DFPT Γ-point phonons, permittivity and Born charges with their ground state (16 atoms, 3×3×3 k-mesh, further k-points of its own for the field's response): 19 s on 16 vCPUs (AMD EPYC).", "r²SCAN single point with band energies (16 atoms, 3×3×3 k-mesh, bands at 49 k-points): 21 s on 4 vCPUs (AMD EPYC).", "r²SCAN single point with band energies (16 atoms, 3×3×3 k-mesh, bands at 56 k-points): 8 s on 16 vCPUs (AMD EPYC).", "Together these used 8.6 vCPU-minutes."]}}